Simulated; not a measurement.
{"formula": "La2ScPt3Si4", "space_group": "P-4m2", "property": "optical response and colour of a metal", "method": {"name": "r²SCAN", "program": "dft", "known_error": "In our tests on 21 metals, its reflectance near 633 nm missed the measured one by 4 percentage points in the median, but by 19 to 28 in copper, TiN and AuAl₂, and in an earlier test by 38 in VN."}, "notes": ["The spectrum is that of independent particles, without local fields or spin–orbit coupling. The free electrons' damping isn't calculated, but taken as 0.1 eV. The transitions between bands are smeared by 0.1 eV, and their lifetimes, which would smooth peaks and dips, are left out.", "A reflectance is a flat surface's at normal incidence, and the colour is that of its mirror reflection in daylight. They and ε are means over polarisations. The film is free-standing and has that mean ε, and the sunlight is AM1.5G. The sphere is far smaller than the wavelength, and a value for a range is a mean over photon energy. The dip is the lowest clear local minimum from 390 to 750 nm, and its place is only rough.", "r²SCAN misplaces the f levels of La, so the transitions from or to them are unreliable.", "The lowest plasmon is taken as the first energy at which ε₁ rises through zero with an ε₂ under 2, or under 5 if that zero is sharp. The strongest peak of energy loss can lie far higher. Over 8 eV ε₁ often grazes zero, so the plasmon can be many eV wide, and another zero could have counted. Its energy hasn't been tested against measurement."], "values": {"unscreened_plasma_energy_of_free_electrons_eV": 3.59, "least_unscreened_plasma_energy_over_polarisations_eV": 1.88, "polarisation_of_plasmon_and_onset": "across c", "lowest_plasmon_eV": 15.61, "interband_onset_eV": null, "reflectance_percent": {"450 nm": 47, "550 nm": 43, "633 nm": 50, "650 nm": 50}, "permittivity_at_633_nm": {"ε1": 0.39, "ε2": 16}, "dip_in_reflectance": {"wavelength_nm": 550, "reflectance_percent": 43}, "interband_ε2": {"0.5 eV": 50, "0.75 eV": 24, "1 eV": 17, "1.25 eV": 20, "1.5 eV": 19, "2 eV": 15, "3 eV": 11, "5 eV": 9.0}, "colour_CIELAB": {"L*": 73, "a*": 4, "b*": -2, "C*": 4}, "sunlight_absorbed_by_an_opaque_piece_percent": 48, "daylight_through_a_10_nm_film_percent": 31, "width_of_hyperbolic_range_eV": 0.0, "absorption_of_a_small_sphere_in_water_um2_per_um3": {"400 to 700 nm": 17, "700 to 1350 nm": 6.9}, "mean_interband_ε2_from_800_to_2500_nm": 23}, "structure": {"cell": {"a": 4.265, "c": 10.567}, "sites": [["La", "2g", 0, 0.5, 0.2629], ["Sc", "1a", 0, 0, 0], ["Pt", "1b", 0.5, 0.5, 0], ["Pt", "2g", 0, 0.5, 0.6122], ["Si", "1c", 0.5, 0.5, 0.5], ["Si", "1d", 0, 0, 0.5], ["Si", "2g", 0, 0.5, 0.8483]], "relaxed_in": "r²SCAN", "starting_structure": "a calculated one from the Alexandria database"}, "ground_state": {"method": "r²SCAN", "program": "dft", "energy_above_hull_meV_per_atom": 59, "magnetic_order": "none"}, "notes_on_the_results": {"notes": ["The free electrons' plasma energy is 3.59 eV (4.2 across c and 1.9 along c). The plasmon is given for light polarised across c, where the crystal conducts best. That polarisation's ε₁ first rises through zero at 1.44 eV, but with an ε₂ of 16 that is too damped to count as a plasmon. The lowest zero that is sharp, or has little loss, is the plasmon at 15.61 eV.", "For light polarised across c, the ε₂ of the transitions between bands is already over 1 at 0.3 eV, the lowest energy that is looked at, so no onset is given. A clear window, in which it stays under 1 just above the plasmon, is looked for only where the plasmon lies under 5 eV.", "At 633 nm, by axis, ε is 1.5 + 15i across c and −1.8 + 17i along c. Depending on the polarisation, it reflects 48% across c and 53% along c, a contrast of 6 points by the unrounded values.", "The absorption of a small sphere of it in water has no strong, clear peak between 0.5 and 5 eV, but rises to 46 μm² per μm³ by 5 eV. The sphere's plasmon needs ε₁ near −3.5 and a small ε₂.", "From 6.34 eV to 7.53 eV, ε₁ is negative for one polarisation and positive for another, and that is the widest of several such stretches. But to count as hyperbolic it has to be larger in size than ε₂ in both, and no such range is 0.05 eV wide. Within that stretch it comes nearest at 7.28 eV, where ε is 0.75 + 6.7i across c and −1.1 + 5.8i along c."]}, "run_times": {"this_property": ["r²SCAN single point with independent-particle optics (10 atoms, 294 k-points, 147-point k-mesh for the optics, 153 bands, k·p interpolation between the k-points): 87 s on 4 vCPUs (AMD EPYC)."]}}